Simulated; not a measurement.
{"material": "amorphous SiO₂/largely crystalline HfO₂ with an oxide layer of Th, at 3.6×10¹⁴ cations/cm²", "family": "thinner and thicker dipole layers between amorphous silica and largely crystalline hafnia", "design": {"dopant": "Th", "codopant": null, "share": 50, "cations": 4}, "added_cations_1e14_per_cm2": {"Th": 3.63}, "method": "Learned potentials made this structure. NEP89 quenched the two films, and PET-MAD relaxed them, and then, with every mass set to 25 u, melted the middle of the stack at 5000 K, held it at 3200 K for 4.5 ps, cooled it to 1400 K in 9 ps and then to 100 K, and relaxed it. r²SCAN at 500 eV (PAW, Γ point, dipole correction) then relaxed it for up to 12 steps, towards 0.12 eV/Å. Atoms tagged 0 stayed where the potentials put them, and those tagged 2 moved as one body. The undoped stacks' and crystalline oxides' values were calculated beforehand in the DFT code, with the same PAW files. A threshold shift is the vacuum step of a blank, which is the same stack with a layer of HfO₂, less this stack's. The blank's layer has as many cations as this one. What HSE06 adds to the blank is taken from a blank with eight. No cell was tested for whether bonds still join the silica to the hafnia.", "check_against_measurements": "At this dose the method failed its check. With La, Al and Y, mean shifts from the blank were 0.165 V off, where predicting no shift gives 0.166, though the three came out in the measured order. From the stack with no layer, which wasn't the check's zero, they were 0.05 V off. The measured values were interpolated or scaled from other doses, and the other elements and quantities are unchecked at this one. No measured shift was compared for Th.", "limits": "There is no silicon channel, gate metal or fixed charge, and the layer was put at the interface by hand. The potentials have no explicit long-range electrostatics. PET-MAD's energies favour large dipoles more than r²SCAN's do, so it probably exaggerates differences between layers. The slab's free faces can set its gap. The melt's height is fixed by an assumed volume for each oxide, which the added thickness mostly repeats.", "note": "This is one small glass. Its step scatters from glass to glass by 0.6 to 1.2 V, depending on the layer, so only the mean of many is a prediction. A state's shares are as the DFT code divides it among the atoms, and another division would give other shares.", "zero_of_the_shifts": "The blank only adds HfO₂ to HfO₂, which should shift nothing, yet its vacuum step lies 0.21 ± 0.05 V from that of the stack with no layer, for an unknown cause. So the zero of these shifts is unsure by about that much, and those from the blank were mostly more negative than the measured ones.", "threshold_shift_of_all_cells_V": {"mean": -0.391, "standard_error": 0.071, "cells": 128, "mean_from_the_stack_with_no_layer": -0.178}, "r2SCAN": {"vacuum_step_hafnia_less_silica_eV": -1.121, "slab_gap_eV": 4.287, "highest_filled_state_shares": {"Si": 0.01, "O": 0.94, "Hf": 0.02, "Th": 0.03}, "lowest_empty_state_shares": {"Si": 0.0, "O": 0.44, "Hf": 0.55, "Th": 0.0}, "threshold_shift_V": -0.591, "largest_force_left_eV_per_angstrom": 0.093, "dopants": {"Th": {"effective_coordination_number": 5.31, "oxygen_bond_angstrom": 2.327, "share_of_its_oxygens_on_Si": 0.43, "share_of_its_oxygens_on_Hf": 0.9}}, "Si_O_Si_bridges": 41, "oxygens_on_one_Si": 14, "O_O_bonds": 0}, "structure_from_the_learned_potentials": {"cell_angstrom": [10.5, 10.5, 29.0], "elements": "Si O Si O O O O Si Si Si O Si Si O O O O O Si O O O Si Si O O Si O O Si Si O Si O O O O O Si O O Si O O O O O Si Si O O O O Si Si O O O O O O Si Si O O O O Si O Si O O O Hf Hf O Hf Hf O Hf Hf O O O O O O O O O Hf Hf Hf O O O O O O O Hf Hf Hf Hf O O O O Hf O O O Hf O O Hf O O O O O Hf O O O O O Hf O O O O Hf O Hf Hf Hf Hf O O O O O Hf O Th O Th Th O O O O O O Th", "tags": "111110010000110110011101010101100001001110000101001011000001110010111011222111211211211111222111121211121212111112122212112122121112111112111221111111111111", "positions_angstrom": [[6.375, 6.938, 9.988], [0.157, 6.021, 15.816], [1.771, 4.563, 10.925], [3.314, 1.393, 12.262], [7.194, 0.492, 10.065], [4.228, 0.771, 6.342], [3.615, 0.023, 8.696], [10.032, 6.227, 10.445], [8.544, 1.323, 6.457], [1.654, 8.799, 6.962], [7.317, 7.693, 6.439], [6.32, 3.353, 6.494], [8.269, 3.695, 11.504], [7.435, 3.346, 10.16], [10.498, 6.438, 8.883], [6.452, 6.347, 11.488], [9.162, 4.938, 10.905], [3.289, 8.769, 6.793], [4.272, 9.977, 7.311], [6.646, 8.509, 10.086], [9.588, 0.231, 14.703], [2.282, 7.074, 17.069], [1.027, 1.058, 6.173], [5.999, 3.054, 9.553], [3.034, 5.487, 8.358], [5.198, 2.144, 10.652], [7.544, 6.204, 7.081], [9.318, 7.597, 10.868], [8.376, 9.32, 8.322], [4.862, 1.235, 11.944], [5.796, 2.752, 17.281], [3.107, 3.1, 7.468], [0.102, 6.146, 7.303], [7.594, 2.522, 5.909], [7.888, 10.376, 6.042], [5.906, 4.264, 17.848], [9.104, 5.886, 6.774], [1.35, 9.315, 8.503], [1.816, 1.697, 11.727], [9.663, 10.209, 10.323], [0.925, 5.911, 11.262], [2.081, 4.222, 8.003], [1.308, 1.248, 7.778], [0.946, 4.78, 6.996], [2.177, 1.953, 5.395], [1.622, 3.309, 11.895], [8.712, 1.345, 8.102], [6.736, 9.77, 11.037], [7.343, 9.203, 7.042], [6.665, 4.953, 6.501], [5.584, 1.353, 13.417], [1.139, 9.95, 5.915], [5.265, 10.149, 11.618], [4.054, 5.531, 9.587], [8.544, 0.18, 9.226], [5.803, 9.532, 7.434], [6.145, 2.661, 7.972], [0.892, 7.412, 6.653], [7.179, 6.339, 8.66], [0.019, 8.943, 12.706], [1.446, 3.902, 9.466], [9.455, 9.088, 11.532], [2.012, 0.276, 8.89], [4.918, 3.121, 5.657], [3.274, 5.241, 11.004], [10.025, 1.533, 5.813], [1.786, 1.056, 10.244], [1.303, 7.127, 15.739], [5.182, 4.43, 9.454], [3.613, 2.255, 6.168], [4.751, 6.97, 9.653], [7.938, 9.522, 12.126], [2.05, 9.681, 21.756], [9.056, 8.009, 22.887], [0.316, 5.573, 21.278], [3.7, 6.21, 19.348], [9.072, 2.717, 20.704], [6.718, 5.876, 13.527], [9.065, 4.583, 21.784], [7.424, 5.596, 17.371], [5.711, 7.871, 19.086], [7.306, 6.764, 23.014], [5.804, 9.722, 18.06], [7.138, 1.056, 20.454], [5.554, 1.617, 22.461], [1.943, 1.278, 14.883], [7.556, 8.953, 19.508], [0.469, 2.152, 17.06], [5.556, 6.932, 17.338], [5.439, 1.836, 18.637], [3.797, 0.282, 22.294], [7.298, 0.281, 22.305], [5.553, 8.018, 22.88], [3.804, 1.06, 20.444], [8.562, 7.361, 17.279], [7.066, 1.91, 16.748], [2.26, 1.046, 18.268], [3.808, 9.204, 23.597], [0.537, 9.03, 18.933], [9.056, 1.613, 22.477], [0.152, 0.649, 18.403], [2.538, 2.086, 16.459], [4.066, 0.16, 18.525], [3.816, 5.576, 21.277], [8.085, 7.18, 14.005], [2.055, 1.617, 22.459], [7.256, 6.311, 19.345], [2.045, 7.111, 21.08], [10.463, 4.083, 16.408], [3.786, 3.599, 20.25], [9.05, 10.037, 17.604], [4.033, 0.333, 16.42], [2.063, 2.707, 20.78], [5.566, 4.59, 21.774], [7.391, 4.146, 12.829], [0.295, 0.279, 22.304], [5.546, 7.11, 21.074], [3.806, 6.762, 23.017], [8.992, 4.474, 17.625], [0.302, 9.199, 23.605], [4.512, 2.96, 16.28], [7.426, 0.403, 18.485], [7.295, 9.202, 23.605], [3.706, 8.831, 19.208], [2.065, 4.587, 21.775], [0.306, 6.759, 23.024], [7.315, 3.622, 20.304], [7.321, 5.574, 21.276], [2.168, 4.105, 16.382], [5.242, 8.329, 14.097], [9.434, 3.375, 14.941], [5.555, 9.682, 21.745], [1.022, 10.214, 14.046], [0.48, 1.114, 20.433], [4.951, 10.24, 14.689], [9.254, 7.941, 19.074], [5.555, 2.688, 20.707], [2.052, 8.013, 22.885], [0.636, 8.595, 15.478], [0.305, 6.411, 19.354], [0.344, 3.649, 20.239], [9.059, 7.106, 21.079], [9.05, 9.677, 21.759], [2.094, 7.493, 19.052], [2.976, 9.458, 13.749], [8.632, 8.737, 15.355], [4.675, 5.727, 13.87], [8.128, 1.875, 14.218], [4.205, 5.435, 16.19], [6.616, 5.264, 15.513], [9.02, 1.717, 18.925], [2.433, 6.726, 14.619], [6.882, 10.216, 15.138], [0.72, 0.951, 12.554], [8.874, 2.341, 12.118], [3.63, 7.498, 12.952]]}, "structure_after_r2SCAN": {"cell_angstrom": [10.5, 10.5, 29.0], "elements": "Si O Si O O O O Si Si Si O Si Si O O O O O Si O O O Si Si O O Si O O Si Si O Si O O O O O Si O O Si O O O O O Si Si O O O O Si Si O O O O O O Si Si O O O O Si O Si O O O Hf Hf O Hf Hf O Hf Hf O O O O O O O O O Hf Hf Hf O O O O O O O Hf Hf Hf Hf O O O O Hf O O O Hf O O Hf O O O O O Hf O O O O O Hf O O O O Hf O Hf Hf Hf Hf O O O O O Hf O Th O Th Th O O O O O O Th", "tags": "111110010000110110011101010101100001001110000101001011000001110010111011222111211211211111222111121211121212111112122212112122121112111112111221111111111111", "positions_angstrom": [[6.363, 6.947, 9.962], [0.322, 6.117, 15.616], [1.765, 4.581, 10.919], [3.356, 1.538, 12.203], [7.184, 0.503, 10.038], [4.228, 0.771, 6.342], [3.615, 0.023, 8.696], [10.062, 6.261, 10.445], [8.544, 1.323, 6.457], [1.654, 8.799, 6.962], [7.317, 7.693, 6.439], [6.32, 3.353, 6.494], [8.363, 3.665, 11.397], [7.518, 3.382, 10.047], [10.498, 6.438, 8.883], [6.454, 6.355, 11.448], [9.22, 4.958, 10.874], [3.289, 8.769, 6.793], [4.272, 9.977, 7.311], [6.603, 8.525, 10.064], [9.797, 0.337, 14.708], [2.526, 7.119, 16.823], [1.027, 1.058, 6.173], [6.051, 3.097, 9.529], [3.034, 5.487, 8.358], [5.262, 2.203, 10.626], [7.544, 6.204, 7.081], [9.345, 7.628, 10.869], [8.376, 9.32, 8.322], [4.893, 1.305, 11.909], [6.033, 2.858, 17.08], [3.107, 3.1, 7.468], [0.102, 6.146, 7.303], [7.594, 2.522, 5.909], [7.888, 10.376, 6.042], [6.14, 4.339, 17.719], [9.104, 5.886, 6.774], [1.35, 9.315, 8.503], [1.837, 1.75, 11.69], [9.659, 10.215, 10.33], [0.969, 5.962, 11.235], [2.081, 4.222, 8.003], [1.308, 1.248, 7.778], [0.946, 4.78, 6.996], [2.177, 1.953, 5.395], [1.561, 3.344, 11.901], [8.712, 1.345, 8.102], [6.704, 9.794, 11.003], [7.343, 9.203, 7.042], [6.665, 4.953, 6.501], [5.67, 1.405, 13.341], [1.139, 9.95, 5.915], [5.237, 10.196, 11.573], [4.065, 5.521, 9.575], [8.544, 0.18, 9.226], [5.803, 9.532, 7.434], [6.145, 2.661, 7.972], [0.892, 7.412, 6.653], [7.179, 6.339, 8.66], [-0.118, 8.993, 12.815], [1.442, 3.908, 9.463], [9.422, 9.112, 11.546], [2.012, 0.276, 8.89], [4.918, 3.121, 5.657], [3.297, 5.181, 10.978], [10.025, 1.533, 5.813], [1.826, 1.111, 10.208], [1.502, 7.18, 15.526], [5.24, 4.479, 9.422], [3.613, 2.255, 6.168], [4.725, 6.98, 9.662], [7.892, 9.542, 12.102], [2.301, 9.775, 21.49], [9.307, 8.103, 22.621], [0.568, 5.667, 21.012], [3.957, 6.298, 19.064], [9.332, 2.806, 20.439], [6.869, 5.816, 13.446], [9.316, 4.677, 21.518], [7.663, 5.656, 17.159], [5.935, 7.957, 18.834], [7.558, 6.858, 22.748], [6.016, 9.813, 17.835], [7.388, 1.138, 20.197], [5.805, 1.711, 22.195], [2.129, 1.354, 14.716], [7.772, 9.029, 19.276], [0.682, 2.24, 16.828], [5.823, 7.019, 17.087], [5.702, 1.898, 18.4], [4.048, 0.376, 22.028], [7.549, 0.375, 22.039], [5.804, 8.112, 22.614], [4.071, 1.167, 20.202], [8.788, 7.426, 17.028], [7.292, 2.045, 16.484], [2.507, 1.27, 18.132], [4.059, 9.298, 23.331], [0.844, 9.134, 18.689], [9.308, 1.707, 22.211], [0.385, 0.741, 18.164], [2.742, 2.202, 16.275], [4.283, 0.255, 18.314], [4.068, 5.67, 21.011], [8.235, 7.124, 13.839], [2.306, 1.711, 22.193], [7.495, 6.4, 19.096], [2.296, 7.204, 20.814], [10.663, 4.165, 16.18], [4.038, 3.695, 19.995], [9.306, 10.033, 17.46], [4.177, 0.4, 16.246], [2.322, 2.786, 20.496], [5.818, 4.684, 21.508], [7.453, 4.069, 12.704], [0.546, 0.373, 22.038], [5.798, 7.204, 20.808], [4.057, 6.856, 22.751], [9.22, 4.532, 17.434], [0.553, 9.293, 23.339], [4.712, 3.058, 16.13], [7.663, 0.447, 18.262], [7.547, 9.296, 23.339], [3.929, 8.922, 18.969], [2.317, 4.681, 21.509], [0.558, 6.852, 22.757], [7.577, 3.706, 20.062], [7.572, 5.668, 21.01], [2.36, 4.204, 16.189], [5.425, 8.368, 14.01], [9.638, 3.496, 14.704], [5.806, 9.776, 21.479], [1.222, 10.273, 13.978], [0.695, 1.211, 20.18], [5.164, 10.26, 14.582], [9.502, 8.066, 18.792], [5.812, 2.786, 20.451], [2.303, 8.107, 22.619], [0.864, 8.675, 15.374], [0.543, 6.522, 19.086], [0.602, 3.742, 19.968], [9.31, 7.2, 20.813], [9.301, 9.771, 21.493], [2.325, 7.596, 18.802], [3.132, 9.503, 13.57], [8.872, 8.757, 15.08], [4.843, 5.795, 13.79], [8.313, 1.921, 14.121], [4.387, 5.509, 16.078], [6.807, 5.162, 15.368], [9.248, 1.787, 18.66], [2.546, 6.783, 14.347], [7.095, 10.265, 14.994], [0.774, 0.9, 12.456], [9.0, 2.313, 11.951], [3.863, 7.55, 12.783]]}, "run_times": ["melt and quench of 2 cells with the learned potential PET-MAD, 64 runs (156 atoms): 2,173 to 4,870 s each on 4 vCPUs (AMD EPYC, Intel Xeon).", "r²SCAN relaxation, 128 runs (156 atoms): 116 to 802 s each on 16 vCPUs (AMD EPYC, Intel Xeon).", "HSE06 single point, 4 runs (156 atoms): 356 to 681 s each on 16 vCPUs (AMD EPYC, Intel Xeon)."]}